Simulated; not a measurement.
{"title": "First ligand exchange, on α-cristobalite SiO₂(101) with 4.9 single silanols per nm²: Cu(dmap)₂ binds at O–H and loses dmap as Hdmap", "sort": "first ligand exchange", "process": "Steps of this sort occur in a precursor's half-cycle of atomic layer deposition. These molecules and this surface are one of many combinations that were calculated for comparison, and need not be a working process.", "equation": "O–H* + Cu(dmap)₂ → O–Cu(dmap)* + Hdmap", "notation": "A star marks what is bound to the surface. dmap is 1-dimethylamino-2-propoxo.", "surface": "α-cristobalite SiO₂(101) with 4.9 single silanols per nm²", "molecules": ["Cu(dmap)₂, bis(1-dimethylamino-2-propoxo)copper", "Hdmap, 1-dimethylamino-2-propanol"], "series": [{"series": "on several surfaces: Cu(dmap)₂ binds at X–H and loses dmap as Hdmap", "what_changes": "the surface", "here": "α-cristobalite SiO₂(101) with 4.9 single silanols per nm²"}, {"series": "on α-cristobalite SiO₂(101) with 4.9 single silanols per nm²: M(dmap)₂ binds at O–H and loses dmap as Hdmap", "what_changes": "the central atom M", "here": "Cu"}, {"series": "on α-cristobalite SiO₂(101) with 4.9 single silanols per nm²: CuL₂ binds at O–H and loses L as HL", "what_changes": "the ligand L", "here": "dmap"}], "method": {"slab": "The slab was cut from the bulk crystal, with two sheets of tetrahedra. Its lowest layers are held at the bulk's places, and their cut bonds are capped with H. Its top was annealed with the learned potential PET-MAD-S 1.6, and r²SCAN+rVV10 then chose among several forms. The cell has r²SCAN+rVV10's own lattice constants. For this record DFT relaxed all but the 40 held atoms of the slab's 112 (Si₃₂H₁₆O₆₄), in a periodic cell of 12.86 by 12.86 Å at 99° (1.63 nm²) that is 25 Å high.", "dft": "Plane-wave PAW DFT in our DFT code, with a cutoff of 540 eV (around which the plane waves fade out), the Γ point alone, Gaussian smearing of 0.01 eV and a dipole correction. Each gas is one molecule in a box, at the same cutoff. Structures were converged on r²SCAN+rVV10's own forces, to 0.03 eV/Å unless a doubt says otherwise, by our optimiser, in which a learned potential only chooses the next point. Each energy is then a single point with a search for lower electronic states, magnetic ones included. The values in HSE06-D3(BJ), rev-vdW-DF2, RPBE and ωB97M-V are such single points on r²SCAN+rVV10's structures, and not those methods' own minima or saddles. RPBE has no dispersion term, so can put a state that dispersion binds, as it does a large adsorbed molecule, far too high.", "search": "Paths were searched with the potential PET-MAD (PET-MAD-S 1.6, learned from r²SCAN without spin), with D3(BJ) added. From 16 choices of reacting atoms it relaxed 198 poses with the bonds half made, tried to climb from 33 of them to saddles, and drove the bonds from 20 other starts, and found 29 paths, repeats included. The choices were of these sorts: at an OH bonded to one Si, with that group's own hydrogen; at an OH bonded to one Si, with the proton of a neighbour, an OH bonded to one Si; at an OH bonded to one Si, with that group's own hydrogen, from a start that also touches an OH bonded to one Si. A second learned potential made 155 further searches for saddles and relaxed 200 poses of the adsorbed gas. The path that is given began as the second potential's proposal. 6 of the lowest paths were then tried in DFT. The record gives one that runs downhill from the gas if there is one, and otherwise the lowest, preferring those without side reactions. Each saddle has a negative curvature in DFT, and was followed down on both sides. A lower path, or another reaction altogether, may exist. Any barrier between the gas and the path's start wasn't searched for in DFT.", "zero_point_terms": "They are harmonic, from the vibrations of 15 atoms at and around the reacting bonds, with all the others held. Each is for r²SCAN+rVV10's own states, and needn't suit a method whose value is between others. None is given for a value whose free molecule isn't wholly among those atoms.", "warnings": "The optimiser's points go through the program's interface for dynamics, which can warn of a trajectory's energy whenever the search jumps to an unrelated structure. A real change of electronic state at a given structure shows against its single point, and is then listed as a doubt."}, "known_errors": ["This sort of step missed our check against measurements. Against 4 measured apparent activation energies, of silanes with silica's OH and of water with Al–CH₃, with zero-point terms added, r²SCAN+rVV10 was off by 0.27 eV on average (31% of their mean size), and too low in 2. On the same structures the error was 0.26 eV (30%) in HSE06-D3(BJ), 0.28 eV (33%) in rev-vdW-DF2, 0.48 eV (56%) in RPBE. Of 5 differences over 0.3 eV between those cases, r²SCAN+rVV10 had the right sign in 3, and was off by 0.45 eV (55%) on average. One reference was measured in supercritical CO₂, and one is our slope through two measured rates. No barrier of a metal precursor, or on a nitride, was checked. As a rough test of energies, one molecule's ligand exchanges in r²SCAN+rVV10 released this share of a whole cycle's measured heat, which includes the film's condensation: 72% for Al₂O₃.", "In 97 random steps of this kind, searched with one potential, a second search with twice the tries found a path more than 0.1 eV lower, or one with no barrier, in 16, where barriers averaged 0.9 eV. Three slower ones hadn't ended, and neither search can find a mechanism that wasn't among its routes.", "On our structures, mostly of non-metals, VASP's single points repeated 133 of r²SCAN+rVV10's barriers to 0.008 eV on average (1% of their mean size), and 159 reaction energies to 0.012 eV (1%). A finer k-mesh moved such values by under 0.01 eV on average (under 1%), and by 0.17 eV at most.", "Energies are electronic ones, extrapolated to no smearing, with no zero-point, thermal or entropy terms and no spin–orbit coupling. They hold for this slab and coverage, and the slab's size wasn't varied for this case."], "reacting_bonds": {"site_and_mechanism": "at an OH bonded to one Si, with that group's own hydrogen, from a start that also touches an OH bonded to one Si (as the search began, since a pair that it drew together doesn't meet on the path)", "bonds_to_form": ["H109–O133", "Cu113–O105"], "bonds_to_break": ["O105–H109"], "pairs_that_the_search_drew_together": ["Cu113–O98"], "bonds_free_to_break_or_stay": ["Cu113–O133", "Cu113–N137"]}, "outcome": "One saddle was found on the path. The path's largest rise is from the path's start to the products apart.", "values": [{"quantity": "barrier", "definition": "The energy of the saddle less that of the path's start.", "eV": {"r²SCAN+rVV10": 0.09, "HSE06-D3(BJ)": 0.1, "rev-vdW-DF2": 0.12, "RPBE": 0.22, "ωB97M-V": 0.08}, "agreement": "The slab's 4 methods with dispersion span 0.04 eV.", "zero_point_term_to_add_eV": {"r²SCAN+rVV10": -0.07}}, {"quantity": "saddle's energy from the gas", "definition": "The energy of the saddle less that of the reactants apart. It's negative where the saddle lies below the gas's level.", "eV": {"r²SCAN+rVV10": -1.84, "HSE06-D3(BJ)": -1.87, "rev-vdW-DF2": -1.64, "RPBE": 0.03, "ωB97M-V": -1.83}, "agreement": "The slab's 4 methods with dispersion agree on the sign, and span 0.23 eV, or 13% of r²SCAN+rVV10's value."}, {"quantity": "reverse barrier", "definition": "The energy of the saddle less that of the path's end.", "eV": {"r²SCAN+rVV10": 0.02, "HSE06-D3(BJ)": 0.04, "rev-vdW-DF2": -0.01, "RPBE": -0.02, "ωB97M-V": 0.1}, "agreement": "The slab's 4 methods with dispersion lie on both sides of zero, and span 0.11 eV.", "zero_point_term_to_add_eV": {"r²SCAN+rVV10": -0.08}}, {"quantity": "largest rise", "definition": "Each method's own largest rise from one state to a later one, between the reactants and the products, among the states that it calculated. In r²SCAN+rVV10 it's from the path's start to the products apart.", "eV": {"r²SCAN+rVV10": 1.63, "HSE06-D3(BJ)": 1.48, "rev-vdW-DF2": 1.53, "RPBE": 0.24, "ωB97M-V": 1.55}, "agreement": "The slab's 4 methods with dispersion span 0.15 eV, or 9% of r²SCAN+rVV10's value."}, {"quantity": "adsorption energy", "definition": "The energy of the path's start less that of the reactants apart. It's negative where the gas binds, before it reacts. Only places near the reacting sites were searched.", "eV": {"r²SCAN+rVV10": -1.93, "HSE06-D3(BJ)": -1.97, "rev-vdW-DF2": -1.76, "RPBE": -0.19, "ωB97M-V": -1.91}, "agreement": "The slab's 4 methods with dispersion agree on the sign, and span 0.21 eV, or 11% of r²SCAN+rVV10's value. RPBE, without dispersion, has the same sign as r²SCAN+rVV10."}, {"quantity": "reaction energy", "definition": "The energy of the products apart less that of the reactants apart. It's negative where the step releases energy. The surface after was relaxed from this path's end, and may not be in its lowest form.", "eV": {"r²SCAN+rVV10": -0.3, "HSE06-D3(BJ)": -0.49, "rev-vdW-DF2": -0.23, "RPBE": 0.04, "ωB97M-V": -0.38}, "agreement": "The slab's 4 methods with dispersion agree on the sign, and span 0.26 eV, or 87% of r²SCAN+rVV10's value. RPBE, without dispersion, has the opposite sign to r²SCAN+rVV10."}, {"quantity": "reaction energy to the lowest product found", "definition": "The same equation's energy, to the lowest product of a separate search over sites and conformers, which a learned potential proposed and DFT relaxed. No path to that product was calculated. This case's series take this value. Its route or site, before it relaxed: at an OH bonded to one Si, with the proton of a neighbour, an OH bonded to one Si. In it O98 is bonded to Si74 and Cu113; H102 is bonded to O105; O105 is bonded to H102 and Si81; Cu113 is bonded to O98, O114 and N118.", "eV": {"r²SCAN+rVV10": -0.6, "HSE06-D3(BJ)": -0.8, "rev-vdW-DF2": -0.5, "RPBE": -0.06, "ωB97M-V": -0.72}, "agreement": "The slab's 4 methods with dispersion agree on the sign, and span 0.30 eV, or 50% of r²SCAN+rVV10's value. RPBE, without dispersion, has the same sign as r²SCAN+rVV10."}, {"quantity": "reaction energy before anything leaves", "definition": "The energy of the path's end less that of the reactants apart.", "eV": {"r²SCAN+rVV10": -1.86, "HSE06-D3(BJ)": -1.91, "rev-vdW-DF2": -1.63, "RPBE": 0.05, "ωB97M-V": -1.93}, "agreement": "The slab's 4 methods with dispersion agree on the sign, and span 0.30 eV, or 16% of r²SCAN+rVV10's value. RPBE, without dispersion, has the opposite sign to r²SCAN+rVV10."}, {"quantity": "desorption energy of what leaves", "definition": "The energy of the products apart less that of the path's end. It includes the surface's relaxation afterwards, and no barrier to it was searched for.", "eV": {"r²SCAN+rVV10": 1.56, "HSE06-D3(BJ)": 1.42, "rev-vdW-DF2": 1.4, "RPBE": -0.02, "ωB97M-V": 1.55}, "agreement": "The slab's 4 methods with dispersion agree on the sign, and span 0.16 eV, or 10% of r²SCAN+rVV10's value."}], "rate_constants": {"about": "log₁₀ of rates in s⁻¹ over one saddle at one site, by harmonic transition-state theory. Each takes its method's energies, and r²SCAN+rVV10's quantum vibrations of the atoms that the zero-point terms cover, with those under 50 cm⁻¹ raised to that. The spread is that of the methods with dispersion. It isn't the whole error, since tunnelling, other paths, anharmonic motion and the other atoms' entropy are left out. None is given where a barrier is too low for the theory, or from a molecule that the method binds by under 3kT. They haven't been checked against measurements, and aren't rates of growth or etching.", "tables": [{"of": "From the path's start over the saddle. The molecule can desorb instead, so this doesn't rank gases by how readily they react. The products lie above this saddle, so the whole step can be far slower.", "rates": [{"celsius": 100, "log10_per_second": {"r²SCAN+rVV10": null, "HSE06-D3(BJ)": null, "rev-vdW-DF2": 12.0, "RPBE": 10.6, "ωB97M-V": null}}]}]}, "states": {"about": "All of these are r²SCAN+rVV10's, unless a key names another method. An atom's number is its place in the cell, and a bonded neighbour is any atom within about 1.3 times the sum of the covalent radii, which at a saddle can be a mere contact. Energies count from the surface before the step, with any arriving gas far away. An imaginary wavenumber is from DFT's curvature along a direction that the optimiser's model gave, so its size is a lower limit. Stiff vibrations are the harmonic ones above 1300 cm⁻¹, of the atoms around the reacting bonds alone. Atoms' moments are Hirshfeld's. A slab's gap and edges are those of the whole thin slab at its k-points, surface states and underside included, so they aren't the material's own. Where a molecule has no bound empty level, its LUMO is a state of its box. The dipole is the whole cell's, and is positive where its positive end is on top.", "in_order": [{"state": "the surface before the step", "is": "a minimum", "lengths_Å": {"O105–H109": 0.96}, "stiff_vibrations_per_cm": [3731, 3804], "bonded_neighbours_Å": {"O98": "H102 0.97, Si74 1.63", "O105": "H109 0.96, Si81 1.63", "H109": "O105 0.96"}, "bader_charges_e": {"O98": -1.46, "O105": -1.45, "H109": 0.62}, "gap_eV": {"r²SCAN+rVV10": 6.72, "HSE06-D3(BJ)": 7.77}, "band_edges_from_the_vacuum_eV": {"r²SCAN+rVV10": {"highest_filled": -8.31, "lowest_empty": -1.59}, "HSE06-D3(BJ)": {"highest_filled": -9.17, "lowest_empty": -1.4}}, "dipole_e_Å": -0.08}, {"state": "the arriving gas", "is": "a molecule of CuC₁₀H₂₄N₂O₂", "lengths_Å": {"Cu113–O133": 1.87, "Cu113–N137": 2.05}, "bonded_neighbours_Å": {"Cu113": "O114 1.87, O133 1.87, N137 2.05, N118 2.05", "O133": "C134 1.39, Cu113 1.87", "N137": "C138 1.46, C139 1.47, C136 1.48, Cu113 2.05"}, "bader_charges_e": {"Cu113": 1.05, "O133": -1.16, "N137": -1.04}, "moments_muB": {"molecule": 1.0, "Cu113": 0.59}, "homo_lumo_gap_eV": {"r²SCAN+rVV10": 1.77, "HSE06-D3(BJ)": 3.87}}, {"state": "the path's start", "is": "a minimum", "energy_eV": -1.93, "lengths_Å": {"H109–O133": 1.52, "Cu113–O105": 2.82, "O105–H109": 1.03, "Cu113–O98": 3.77, "Cu113–O133": 1.9, "Cu113–N137": 2.04}, "stiff_vibrations_per_cm": [2541, 3417], "bonded_neighbours_Å": {"O98": "H102 0.98, Si74 1.61", "O105": "H109 1.03, Si81 1.61", "H109": "O105 1.03", "Cu113": "O133 1.90, O114 1.91, N137 2.04, N118 2.06", "O133": "C134 1.41, Cu113 1.90", "N137": "C138 1.47, C139 1.47, C136 1.48, Cu113 2.04"}, "bader_charges_e": {"O98": -1.51, "O105": -1.53, "H109": 0.66, "Cu113": 1.08, "O133": -1.15, "N137": -1.05, "sum over the atoms from the gas": 0.17}, "moments_muB": {"cell": 1.0, "Cu113": 0.59}, "gap_eV": {"r²SCAN+rVV10": 1.73, "HSE06-D3(BJ)": 3.79}, "dipole_e_Å": 1.09}, {"state": "the saddle", "is": "a saddle", "energy_eV": -1.84, "lengths_Å": {"H109–O133": 1.14, "Cu113–O105": 2.42, "O105–H109": 1.28, "Cu113–O98": 3.75, "Cu113–O133": 1.99, "Cu113–N137": 2.04}, "angles_deg": {"O105–H109–O133": 156, "Cu113–O133–H109": 79, "H109–O105–Cu113": 60, "O133–Cu113–O105": 64, "N137–Cu113–O105": 104}, "imaginary_wavenumber_per_cm": 195, "stiff_vibrations_per_cm": [1381, 1644, 3399], "bonded_neighbours_Å": {"O98": "H102 0.98, Si74 1.61", "O105": "Si81 1.59", "H109": "O133 1.14", "Cu113": "O114 1.90, O133 1.99, N137 2.04, N118 2.06", "O133": "H109 1.14, C134 1.43, Cu113 1.99", "N137": "C139 1.47, C138 1.47, C136 1.48, Cu113 2.04"}, "bader_charges_e": {"O98": -1.51, "O105": -1.55, "H109": 0.64, "Cu113": 1.1, "O133": -1.16, "N137": -1.04}, "moments_muB": {"cell": 1.0, "Cu113": 0.61}, "gap_eV": {"r²SCAN+rVV10": 1.8, "HSE06-D3(BJ)": 3.89}, "dipole_e_Å": 1.24}, {"state": "the path's end", "is": "a minimum", "energy_eV": -1.86, "lengths_Å": {"H109–O133": 1.03, "Cu113–O105": 2.21, "O105–H109": 1.52, "Cu113–O98": 3.74, "Cu113–O133": 2.06, "Cu113–N137": 2.05}, "stiff_vibrations_per_cm": [1455, 2582, 3366], "bonded_neighbours_Å": {"O98": "H102 0.98, Si74 1.61", "O105": "Si81 1.58, Cu113 2.21", "H109": "O133 1.03", "Cu113": "O114 1.91, O133 2.06, O105 2.21, N137 2.05, N118 2.06", "O133": "H109 1.03, C134 1.44, Cu113 2.06", "N137": "C139 1.47, C138 1.48, C136 1.48, Cu113 2.05"}, "bader_charges_e": {"O98": -1.51, "O105": -1.57, "H109": 0.64, "Cu113": 1.12, "O133": -1.17, "N137": -1.04}, "moments_muB": {"cell": 1.0, "Cu113": 0.62, "O114": 0.11}, "gap_eV": {"r²SCAN+rVV10": 1.84, "HSE06-D3(BJ)": 3.94}, "dipole_e_Å": 1.28}, {"state": "the surface after the step", "is": "a minimum", "lengths_Å": {"Cu113–O105": 1.84, "Cu113–O98": 2.41}, "stiff_vibrations_per_cm": [3656], "bonded_neighbours_Å": {"O98": "H102 0.97, Si74 1.64", "O105": "Si81 1.60, Cu113 1.84", "Cu113": "O105 1.84, O114 1.85, N118 2.01"}, "bader_charges_e": {"O98": -1.46, "O105": -1.5, "Cu113": 1.13}, "moments_muB": {"cell": 1.0, "Cu113": 0.64, "N118": 0.13}, "gap_eV": {"r²SCAN+rVV10": 1.76, "HSE06-D3(BJ)": 3.84}, "band_edges_from_the_vacuum_eV": {"r²SCAN+rVV10": {"highest_filled": -5.7, "lowest_empty": -3.93}, "HSE06-D3(BJ)": {"highest_filled": -6.85, "lowest_empty": -3.01}}, "dipole_e_Å": 0.94}, {"state": "the leaving gas", "is": "a molecule of C₅H₁₃NO", "lengths_Å": {"H109–O133": 0.97}, "stiff_vibrations_per_cm": [1387, 3644], "bonded_neighbours_Å": {"H109": "O133 0.97", "O133": "H109 0.97, C134 1.42", "N137": "C138 1.45, C139 1.45, C136 1.46"}, "bader_charges_e": {"H109": 0.57, "O133": -1.14, "N137": -1.05}, "homo_lumo_gap_eV": {"r²SCAN+rVV10": 5.38, "HSE06-D3(BJ)": 5.8}}]}, "structures": {"about": "Positions in Å of the reacting groups and the atoms that hold them, with the vacuum along +z. The slab is periodic in its plane, so two bonded atoms may be printed a cell apart. The minima and saddles are r²SCAN+rVV10's.", "the path's start": "Si74 1.19 10.60 12.41; Si81 5.10 12.19 12.73; O98 1.21 11.12 13.93; H102 1.62 11.91 14.33; O105 4.98 11.29 14.06; H109 5.38 11.55 14.97; Cu113 3.78 12.64 16.23; O114 2.00 13.08 15.71; C115 1.15 12.61 16.75; C116 -0.31 12.82 16.42; C117 1.47 11.14 16.99; N118 2.94 10.96 17.10; C119 3.39 11.01 18.49; C120 3.38 9.71 16.46; H121 1.38 13.18 17.68; H122 -0.56 12.31 15.49; H123 -0.95 12.40 17.21; H124 -0.54 13.88 16.32; H125 1.12 10.57 16.13; H126 0.98 10.76 17.89; H127 3.00 10.15 19.05; H128 3.03 11.92 18.97; H129 4.48 10.99 18.52; H130 3.07 9.71 15.42; H131 4.47 9.66 16.51; H132 2.95 8.84 16.97; O133 5.54 11.96 16.42; C134 6.52 12.94 16.67; C135 7.88 12.50 16.14; C136 6.09 14.25 16.01; N137 4.64 14.49 16.24; C138 4.12 15.43 15.25; C139 4.40 15.01 17.60; H140 6.61 13.09 17.76; H141 8.18 11.57 16.61; H142 8.64 13.25 16.32; H143 7.82 12.33 15.06; H144 6.67 15.11 16.36; H145 6.23 14.16 14.93; H146 3.06 15.62 15.45; H147 4.67 16.38 15.28; H148 4.22 15.00 14.25; H149 3.33 15.12 17.75; H150 4.81 14.32 18.34; H151 4.88 15.98 17.72", "the saddle": "Si74 1.19 10.59 12.38; Si81 5.08 12.16 12.78; O98 1.16 11.15 13.89; H102 1.67 11.87 14.31; O105 4.93 11.38 14.15; H109 5.60 11.50 15.23; Cu113 3.91 12.43 16.08; O114 2.14 12.98 15.67; C115 1.32 12.53 16.74; C116 -0.15 12.80 16.47; C117 1.58 11.04 16.93; N118 3.05 10.81 16.99; C119 3.53 10.82 18.38; C120 3.42 9.54 16.34; H121 1.61 13.07 17.66; H122 -0.46 12.31 15.54; H123 -0.76 12.40 17.29; H124 -0.34 13.87 16.39; H125 1.19 10.51 16.07; H126 1.10 10.65 17.84; H127 3.12 9.98 18.94; H128 3.22 11.75 18.86; H129 4.62 10.76 18.37; H130 3.08 9.55 15.31; H131 4.50 9.42 16.37; H132 2.95 8.69 16.86; O133 5.75 11.73 16.34; C134 6.74 12.74 16.55; C135 8.07 12.32 15.95; C136 6.25 14.05 15.93; N137 4.81 14.27 16.17; C138 4.28 15.26 15.21; C139 4.57 14.74 17.54; H140 6.84 12.85 17.64; H141 8.42 11.40 16.41; H142 8.82 13.10 16.09; H143 7.95 12.15 14.87; H144 6.83 14.91 16.30; H145 6.39 13.99 14.85; H146 3.23 15.44 15.42; H147 4.84 16.20 15.28; H148 4.38 14.87 14.20; H149 3.49 14.84 17.70; H150 4.97 14.02 18.26; H151 5.05 15.71 17.70", "the path's end": "Si74 1.20 10.59 12.38; Si81 5.07 12.16 12.80; O98 1.15 11.15 13.88; H102 1.70 11.85 14.30; O105 4.89 11.42 14.18; H109 5.83 11.46 15.37; Cu113 4.01 12.36 15.97; O114 2.22 12.94 15.63; C115 1.43 12.51 16.73; C116 -0.05 12.79 16.50; C117 1.68 11.02 16.92; N118 3.15 10.77 16.96; C119 3.64 10.81 18.34; C120 3.49 9.48 16.34; H121 1.75 13.04 17.64; H122 -0.39 12.31 15.58; H123 -0.64 12.41 17.34; H124 -0.22 13.86 16.42; H125 1.28 10.49 16.06; H126 1.21 10.63 17.83; H127 3.22 9.98 18.92; H128 3.35 11.75 18.81; H129 4.73 10.73 18.34; H130 3.14 9.48 15.30; H131 4.57 9.35 16.35; H132 3.01 8.65 16.88; O133 5.92 11.68 16.37; C134 6.87 12.75 16.55; C135 8.21 12.36 15.95; C136 6.34 14.02 15.91; N137 4.89 14.21 16.14; C138 4.36 15.21 15.20; C139 4.63 14.65 17.52; H140 6.96 12.87 17.63; H141 8.60 11.46 16.43; H142 8.94 13.16 16.07; H143 8.10 12.16 14.88; H144 6.89 14.90 16.27; H145 6.48 13.96 14.83; H146 3.30 15.37 15.40; H147 4.90 16.16 15.30; H148 4.47 14.85 14.18; H149 3.55 14.75 17.66; H150 5.02 13.92 18.23; H151 5.10 15.62 17.71"}, "run_times": ["search for the step's paths with the learned potential PET-MAD and D3(BJ) (151 atoms): 5,745 s on 16 vCPUs (AMD EPYC).", "first guesses at the step's saddles with the learned potential PET-MAD and D3(BJ) (151 atoms): 651 s on 16 vCPUs (AMD EPYC).", "searches for saddles and their ends with a learned potential, and not DFT, 3 runs (151 atoms): 32 to 406 s each on one shared H100.", "turning groups about their bonds, with no energies: 3 s on 4 vCPUs (AMD EPYC).", "relaxations with a learned potential, and not DFT, 2 runs (131 to 151 atoms): 35 to 38 s each on one shared H100.", "checks of the proposed structures with the learned potential PET-MAD and D3(BJ), 2 runs (151 atoms): 218 to 689 s each on 8 vCPUs (AMD EPYC, Intel Xeon).", "r²SCAN+rVV10 relaxation in our DFT code, with the learned potential PET-MAD choosing the steps, 11 runs (112 to 151 atoms): 32 to 494 s each on 16 vCPUs (AMD EPYC, Intel Xeon).", "r²SCAN+rVV10 single point in our DFT code, with a search for lower electronic states, 14 runs (112 to 151 atoms): 43 to 555 s each on 16 vCPUs (AMD EPYC, Intel Xeon, Intel Xeon 6975P-C).", "r²SCAN+rVV10 relaxation of a molecule in our DFT code, with the learned potential PET-MAD choosing the steps (39 atoms): 295 s on 16 vCPUs (Intel Xeon).", "r²SCAN+rVV10 single point of a molecule in our DFT code, with a search for lower electronic states (39 atoms): 140 s on 16 vCPUs (Intel Xeon).", "r²SCAN+rVV10 search for saddles and their ends in our DFT code, with the learned potential PET-MAD choosing the steps (151 atoms): 4,546 s on 16 vCPUs (Intel Xeon).", "search for the lowest product with the learned potential PET-MAD and D3(BJ) (151 atoms): 1,385 s on 16 vCPUs (AMD EPYC).", "r²SCAN+rVV10 relaxation of a molecule in our DFT code, with the learned potential PET-MAD choosing the steps, 2 runs (20 atoms): 37 to 49 s each on 8 vCPUs (AMD EPYC).", "r²SCAN+rVV10 single point of a molecule in our DFT code, with a search for lower electronic states, 2 runs (20 atoms): 46 to 51 s each on 8 vCPUs (AMD EPYC).", "rev-vdW-DF2 single point in our DFT code, with a search for lower electronic states, 2 runs (112 to 131 atoms): 30 to 113 s each on 16 vCPUs (AMD EPYC, Intel Xeon).", "RPBE single point in our DFT code, with a search for lower electronic states, 2 runs (112 to 131 atoms): 18 to 125 s each on 16 vCPUs (AMD EPYC, Intel Xeon).", "HSE06-D3(BJ) single point in our DFT code, with a search for lower electronic states (131 atoms): 21 s on one H100.", "ωB97M-V single point in our DFT code, with a search for lower electronic states (131 atoms): 43 s on one H100.", "rev-vdW-DF2 single point of a molecule in our DFT code, with a search for lower electronic states (39 atoms): 103 s on 16 vCPUs (Intel Xeon).", "RPBE single point of a molecule in our DFT code, with a search for lower electronic states (39 atoms): 66 s on 16 vCPUs (Intel Xeon).", "HSE06-D3(BJ) single point of a molecule in our DFT code, with a search for lower electronic states (39 atoms): 16 s on one H100.", "ωB97M-V single point of a molecule in our DFT code, with a search for lower electronic states (39 atoms): 25 s on one H100.", "rev-vdW-DF2 single point of a molecule in our DFT code, with a search for lower electronic states (20 atoms): 160 s on 8 vCPUs (Intel Xeon).", "RPBE single point of a molecule in our DFT code, with a search for lower electronic states (20 atoms): 26 s on 8 vCPUs (Intel Xeon).", "HSE06-D3(BJ) single point of a molecule in our DFT code, with a search for lower electronic states (20 atoms): 91 s on 8 vCPUs (Intel Xeon).", "ωB97M-V single point of a molecule in our DFT code, with a search for lower electronic states (20 atoms): 303 s on 8 vCPUs (Intel Xeon).", "HSE06-D3(BJ) single point in our DFT code, with a search for lower electronic states (112 atoms): 16 s on one H200.", "ωB97M-V single point in our DFT code, with a search for lower electronic states (112 atoms): 26 s on one H200.", "rev-vdW-DF2 single points on 4 structures in our DFT code, with a search for lower electronic states (151 atoms): 849 s on 16 vCPUs (Intel Xeon).", "RPBE single points on 4 structures in our DFT code, with a search for lower electronic states (151 atoms): 260 s on 16 vCPUs (AMD EPYC).", "HSE06-D3(BJ) single points on 4 structures in our DFT code, with a search for lower electronic states (151 atoms): 58 s on one H100.", "ωB97M-V single points on 4 structures in our DFT code, with a search for lower electronic states (151 atoms): 170 s on one H100.", "r²SCAN+rVV10 force constants by finite differences in our DFT code, 6 runs (39 to 151 atoms): 316 to 3,458 s each on 16 vCPUs (AMD EPYC, Intel Xeon).", "r²SCAN+rVV10 force constants by finite differences in our DFT code (20 atoms): 410 s on 8 vCPUs (Intel Xeon)."]}